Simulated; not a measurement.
{"formula": "V7Rh", "space_group": "I4/mmm", "property": "relaxed structure and formation energy", "method": {"name": "r²SCAN", "program": "dft", "known_error": "On alloys and other crystals with few anions or none in our tests, it missed measured formation enthalpies by 0.05 eV per atom and volumes by 1.5% on average. Its competing phases and elements may have used any of our builds. Put on one zero, their energies agreed within 0.13 meV per atom in nine of ten, but about one magnetic run in fifty ended in another state."}, "notes": ["A learned potential took the relaxation's first steps, and DFT finished it. No distortion of lower symmetry was looked for, except any that an order of spins or orbitals brings, so the crystal may be unstable against one.", "The hull is built from a list of measured and predicted phases of these elements, in the same method. Most of those were relaxed by a learned potential and then loosely by DFT, which in a few left the potential's cell as it was.", "In our tests the cohesive energies of 22 transition metals missed by 0.4 eV per atom on average, and a compound carries its elements' errors in proportion.", "The states at the Fermi level are averaged over about 0.1 eV.", "A label such as V1 counts that element's sites, in the structure's order.", "The formation energy is relative to bcc V and fcc Rh.", "Our list of phases has no other structure of this formula, so none was compared."], "structure": {"cell": {"a": 4.203, "c": 11.917}, "sites": [["V", "2a", 0, 0, 0], ["V", "4e", 0, 0, 0.2452], ["V", "8g", 0, 0.5, 0.1268], ["Rh", "2b", 0, 0, 0.5]], "relaxed_in": "r²SCAN", "before_relaxation": {"source": "a calculated one from the Alexandria database", "space_group": "I4/mmm", "cell": {"a": 4.233, "c": 11.967}, "sites": [["V", "2a", 0, 0, 0], ["V", "4e", 0, 0, 0.2456], ["V", "8g", 0, 0.5, 0.1273], ["Rh", "2b", 0, 0, 0.5]]}}, "values": {"formation_energy_eV_per_atom": -0.214, "energy_above_hull_meV_per_atom": 0, "cohesive_energy_eV_per_atom": 4.98, "band_gap_eV": 0.0, "states_at_fermi_level_per_eV_per_atom": 0.83, "unenhanced_sommerfeld_coefficient_mJ_per_K2_per_mol_of_atoms": 1.95, "density_g_per_cm3": 7.25, "volume_Å3_per_atom": 13.16, "magnetic_order": "none", "dimensions_of_bonding": 3, "is_polar": false, "nearest_neighbours_Å": {"V–V": 2.53, "V–Rh": 2.59}, "neighbours": {"V1": "10 V (8 at 2.59 and 2 at 2.92 Å) and 4 Rh at 2.97 Å", "V2": "13 V (8 at 2.53 to 2.60 and 5 at 2.92 to 2.97 Å) and 1 Rh at 3.04 Å", "V3": "12 V (6 at 2.53 to 2.60 and 6 at 2.94 to 3.02 Å) and 2 Rh at 2.59 Å", "Rh": "14 V (8 at 2.59, 4 at 2.97 and 2 at 3.04 Å)"}, "lowest_mixture_of_other_formulas": [{"formula": "V8Rh", "space_group": "I4/mmm", "share_of_atoms": 0.75, "formation_energy_eV_per_atom": -0.189, "structure_is_from": "OQMD"}, {"formula": "V5Rh", "space_group": "Cmmm", "share_of_atoms": 0.25, "formation_energy_eV_per_atom": -0.263, "structure_is_from": "Alexandria"}], "energy_above_that_mixture_meV_per_atom": -6}, "notes_on_the_results": {"notes": ["The relaxed crystal is itself among the listed phases, one from Alexandria.", "No lower state came from starting with parallel or opposed spins."]}, "run_times": {"relaxation_and_ground_state": ["The learned potential PET-OMat, first guess at the structure, which DFT may not use (8 atoms): 10 s on 4 vCPUs (AMD EPYC).", "r²SCAN single point, 12 runs: from 5 s to 29 s (both of those: 8 atoms, 288 k-points, spin-polarised, light settings) on 4 vCPUs (AMD EPYC), summing to 2.1 min.", "r²SCAN single point, 2 runs (16 atoms, 144 k-points, spin-polarised, light settings): 14 to 19 s each on 16 vCPUs (AMD EPYC).", "r²SCAN relaxation (8 atoms, 400 k-points, 5 steps): 14 s on 4 vCPUs (AMD EPYC).", "r²SCAN single point with band energies (8 atoms, 400 k-points, bands at 184 k-points): 9 s on 4 vCPUs (AMD EPYC).", "Together these used 20 vCPU-minutes."]}}